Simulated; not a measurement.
{"formula": "Ti3InN", "space_group": "Pm-3m", "property": "core-level shift in X-ray photoemission", "of": {"line": "Ti 2p", "reference": "titanium, in space group 194"}, "method": {"name": "r²SCAN without spin–orbit coupling, with a core electron lifted to the Fermi level on one atom in a supercell of 40 atoms, and the valence electrons relaxed (ΔSCF). Our own script subtracts the reference crystal's result", "program": "VASP 6.6.1", "known_error": "Our only tests on magnets were ten lines of Fe, Co, Ni, NiO, Co₃Sn₂S₂, CuBi₂O₄ and VN (to which r²SCAN gives moments), of which divalent Cu's lay 1.5 eV below the measured one, and the others from 0.7 below to 0.4 above, while in ionic oxides without moments most lines were about 1 eV too high."}, "notes": ["A positive shift is a higher binding energy than the reference's. The initial-state part is from the level's depth in the ground state, and the screening part is positive where the hole is screened less well than in the reference. Satellites, vibrations and surfaces are left out.", "The level's depth is from the crystal's own cell, and the screening part from two runs of the supercell with the same settings, with the hole and without. There the hole's atom is a species of its own, and the others may have softer PAW files.", "The reference was calculated at its measured structure.", "The remaining notes are on the crystal's structure and ground state.", "A real form can lie above another if it is made at high pressure or temperature. DFT can also misrank two forms, as r²SCAN puts rutile above anatase, and hcp Co above bcc."], "caution": "The crystal's structure or ground state is in some doubt; see the notes after the results.", "structure": {"cell": {"a": 4.194}, "sites": [["Ti", "3c", 0, 0.5, 0.5], ["In", "1a", 0, 0, 0], ["N", "1b", 0.5, 0.5, 0.5]], "relaxed_in": "r²SCAN", "starting_structure": "a calculated one from the Materials Project"}, "values": {"binding_energy_from_the_fermi_level_eV": 453.9, "binding_energy_shift_eV": 0.1, "initial_state_part_eV": 0.21, "screening_part_eV": -0.1, "counted_from": "the Fermi level", "reference_counted_from": "the Fermi level"}, "ground_state": {"method": "r²SCAN", "program": "our DFT code", "energy_above_hull_meV_per_atom": 28, "magnetic_order": "antiferromagnetic"}, "notes_on_the_results": {"notes": ["The spins were started in the crystal's antiferromagnetic order. The reference, titanium, is calculated with no moments allowed, so any shift includes what the moments themselves do. The calculated moment on Ti, if it is real, would split the line into a multiplet. That is left out, since the level is averaged over both spins, so a spectrum's tallest peak may lie elsewhere.", "The remaining notes are on the crystal's structure and ground state.", "The crystal lies 28 meV per atom above another structure of this formula, one from OQMD in space group Cmcm.", "DFT often gives a metal weak moments that the real one lacks, so this one's may not be real.", "In its magnetic order, a distortion strains the crystal by up to 2.8% and shifts atoms by up to 0.02 Å, which is averaged out in the structure that is given."]}, "run_times": {"this_property": ["VASP, r²SCAN ground state with its core levels, 2 runs: 37 s (2 atoms, 6,776 k-points) and 7.5 min (10 atoms, 576 k-points, spin-polarised) on 16 vCPUs (AMD EPYC).", "VASP, r²SCAN ΔSCF core-level binding energy from a ground state and a core-hole run, 2 runs: 8.3 min (36 atoms, 4×4×4 k-mesh) and 25 min (40 atoms, 36 k-points, spin-polarised) on 16 vCPUs (AMD EPYC).", "Together these used 11 vCPU-hours.", "Its runs, timed or not, include those on its reference."]}}